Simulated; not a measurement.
{"formula": "Fr2NaScBr6", "space_group": "Fm-3m", "property": "refractive index and optical absorption", "method": {"name": "r²SCAN+rVV10 by independent particles, moved to HSE06's gap, without excitons, local fields, phonons or spin–orbit coupling", "program": "dft", "known_error": "In our tests on 54 crystals with direct gaps over 1.2 eV, it missed the refractive index measured below the gap by 3% on average, while Abbe numbers were about a quarter too high, and absorption near the edge was often only half the measured."}, "notes": ["The onsets rest on HSE06's gap, which is too narrow in such halides, and leave out excitons, which lower a real edge and so take back part of that error. In our tests on five, that gap lay from 1.5 eV under the measured edge of absorption to 0.3 above it.", "The remaining notes are on the crystal's structure and ground state.", "Nearly all the compounds of Fr from which the hull is built are copies of like elements' compounds, so a missing competing phase is likelier than usual.", "The gap of a halide in r²SCAN+rVV10 is typically 25 to 35% too narrow, by our tests."], "caution": "Some of these results are doubtful; see the notes after them.", "structure": {"cell": {"a": 11.039}, "sites": [["Fr", "8c", 0.25, 0.25, 0.25], ["Na", "4a", 0, 0, 0], ["Sc", "4b", 0.5, 0.5, 0.5], ["Br", "24e", 0.2605, 0, 0]], "relaxed_in": "r²SCAN+rVV10", "starting_structure": "a guess, made by putting other elements into another crystal's structure, with its cell estimated from like compounds, by learned potentials and a fit to DFT's volumes"}, "values": {"refractive_index_at_long_wavelengths": 1.82, "electronic_permittivity": 3.31, "refractive_index_at_589_nm": 1.86, "abbe_number": 28, "onset_of_direct_absorption_at_1_per_μm_eV": 4.68, "onset_above_band_gap_eV": 0.14, "onset_of_direct_absorption_at_10_per_μm_eV": 4.86, "direct_absorption_at_589_nm_per_μm": 0, "efficiency_of_an_ideal_solar_cell_0.5_μm_thick_by_direct_absorption_percent": 0.0}, "ground_state": {"method": "r²SCAN+rVV10", "program": "dft", "energy_above_hull_meV_per_atom": 0, "magnetic_order": "none"}, "notes_on_the_results": {"notes": ["Every transition is moved up by 1.00 eV, which makes the least direct gap 4.56 eV, as in HSE06. That is also its band gap, to within 0.02 eV.", "The transition across r²SCAN+rVV10's least direct gap, at X, is forbidden or nearly so: its Kane energy 2|p|²/m is under 0.01 eV. The first transition at that point whose mean Kane energy is 1 eV or more lies 0.48 eV higher.", "Up to 12 eV, the mean ε₂, smoothed by 0.1 eV, has 6 peaks, of which the lowest in energy and the most prominent are 3.2 at 5.1 eV, 2.1 at 6.4 eV, 3.4 at 7.6 eV and 4.2 at 9.8 eV.", "Spin–orbit coupling, which is left out, narrows the least direct gap by 0.10 eV, and may move the onsets by as much."]}, "run_times": {"this_property": ["HSE06 single point with band energies (10 atoms, 16 k-points, bands at 2 k-points): 15 s on 16 vCPUs (Intel Xeon).", "r²SCAN+rVV10 single point with independent-particle optics, 2 runs (10 atoms, 4×4×4 k-mesh): 43 s (1 k-point for the optics, 33 empty bands) and 5.0 min (63 empty bands, k·p interpolation between the k-points) on 4 vCPUs (Intel Xeon).", "Together these used 27 vCPU-minutes."]}}